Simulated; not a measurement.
{"formula": "FeNi14Ru", "space_group": "Amm2", "property": "orbital make-up of the electronic states", "method": {"name": "r²SCAN, with Löwdin's projections of the states", "program": "our DFT code", "known_error": "In our tests on 61 crystals, our DFT code and VASP agreed within 0.05 eV on a centre and 1 point on a share nine times in ten, but another choice of orbitals often changes a share by 10 to 60% of itself, and typically moves a centre by 0.1 eV, or by 0.3 for an early metal's d and 0.7 for a metal's p."}, "notes": ["Our DFT code projects the states on free atoms' orbitals, made orthogonal by Löwdin's method, and our own script averages over energy, so counts and shares are approximate.", "A shell's centre is the mean energy of the middle 80% of its filled states, over all its element's atoms, and its marks are the means around their 10% and 90% points. Its count includes its share of the bonds, so a formally empty shell has one too.", "Energies are from the Fermi level, and states are counted down to −12 eV. A shell may have gaps between its marks, so its centre is a mean and needn't be a level. Weight in a distant band can pull a mark far out, and the centre too.", "Densities of states are of both spins, and are converged to about 5%, except beside narrow peaks and in dips. Those at the Fermi level are averaged over about 0.1 eV, so beside a steep edge they take in its tail.", "The rest of the states lies in shells that aren't named, such as most elements' outer s, or in no orbital, as between the atoms. Most metals' empty p shells aren't projected on, so their neighbours' counts and shares take in part of that weight.", "The remaining notes are on the crystal's structure and ground state.", "r²SCAN puts the magnetic metals Cr, Fe and Co too low in energy beside many of their compounds, so one that has been made can seem unstable, most of all where that element is among its competing phases.", "r²SCAN can give a metal moments that are too large, or that the real one lacks, and can choose the wrong order."], "caution": "The crystal's structure or ground state is in some doubt; see the notes after the results.", "structure": {"cell": {"a": 8.127, "b": 4.974, "c": 8.624}, "sites": [["Fe", "2a", 0, 0, 0], ["Ni", "2b", 0.5, 0, 0.1682], ["Ni", "2b", 0.5, 0, 0.6678], ["Ni", "4c", 0.2501, 0, 0.8364], ["Ni", "4c", 0.2528, 0, 0.3346], ["Ni", "4d", 0, 0.2483, 0.2492], ["Ni", "4e", 0.5, 0.2502, 0.9166], ["Ni", "8f", 0.2534, 0.2477, 0.0857], ["Ru", "2a", 0, 0, 0.4995]], "relaxed_in": "r²SCAN", "starting_structure": "a calculated one from the Alexandria database"}, "values": {"filled_shells": {"Fe 3d": {"electrons_per_atom": 6.6, "centre_eV": -3.48, "lower_mark_eV": -5.4, "upper_mark_eV": -1.1}, "Ni 3d": {"electrons_per_atom": 8.8, "centre_eV": -2.35, "lower_mark_eV": -4.3, "upper_mark_eV": -0.8}, "Ru 4d": {"electrons_per_atom": 7.5, "centre_eV": -3.08, "lower_mark_eV": -5.5, "upper_mark_eV": -0.5}}, "states_at_the_fermi_level_per_eV_per_atom": 1.02, "mean_states_per_eV_per_atom_in_ranges_from_the_fermi_level": {"−1.5 to 0 eV": 1.72, "−0.3 to 0 eV": 1.06, "0 to 0.3 eV": 1.1, "0 to 1.5 eV": 0.75}, "shares_at_the_fermi_level_percent": {"Ni 3d": 84, "Ru 4d": 5, "Fe 3d": 3, "the rest": 8}, "states_at_the_fermi_level_per_eV_per_atom_of_its_element": {"Fe 3d": 0.46, "Ni 3d": 0.99, "Ru 4d": 0.84}}, "ground_state": {"method": "r²SCAN", "program": "our DFT code", "energy_above_hull_meV_per_atom": 64, "magnetic_order": "ferromagnetic"}, "notes_on_the_results": {"notes": ["Within 1.5 eV of the Fermi level the density of states, per eV and atom and averaged over about 0.1 eV, is highest (2.90) at −1.45 eV. Within 1.5 eV of the Fermi level it is lowest (0.37) at the upper end of that range.", "The remaining notes are on the crystal's structure and ground state.", "The ground state leaves out spin–orbit coupling, which is strong on Ru, and can change or remove the moments, and with them the order and any gap."]}, "run_times": {"this_property": ["Our DFT code, r²SCAN single point with density of states (16 atoms, 320 k-points, 1,800-point k-mesh for the density of states, spin-polarised): 7.2 min on 16 vCPUs (Intel Xeon)."]}}